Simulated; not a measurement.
{"formula": "Mg2FeIrP2", "space_group": "Ibam", "property": "magnetic ground state among collinear orders", "method": {"name": "r²SCAN", "program": "dft", "known_error": "On metals of V to Ni other than oxides and halides in our tests, it told rightly whether a magnet has a net moment or is an antiferromagnet in 82 of 96, made strong magnets' net moments 14% too large on average, and gave moments to 13 of 22 that have no magnetic order. Its competing phases and elements may have used any of our builds. Put on one zero, their energies agreed within 0.13 meV per atom in nine of ten, but about one magnetic run in fifty ended in another state."}, "notes": ["The moments are spins alone, and a site's is that within a sphere whose radius is about 0.4 of its atom's shortest bond.", "The values with spin–orbit coupling rest on a further run, with no atom moved and the spins started along c. All the others leave it out.", "r²SCAN puts the magnetic metals Cr, Fe and Co too low in energy beside many of their compounds, so one that has been made can seem unstable, most of all where that element is among its competing phases.", "Plain r²SCAN's moments in the antiferromagnetic metals that we tested were about right where the measured ones are large, but 1 to 2 μB too high where those are about 2 μB or less. Plain r²SCAN also gives moments, small or large, to many metals that have no magnetic order."], "caution": "Some of these results are doubtful; see the notes after them.", "structure": {"cell": {"a": 5.522, "b": 11.741, "c": 5.544}, "sites": [["Mg", "8j", 0.2473, 0.3341, 0], ["Fe", "4a", 0, 0, 0.25], ["Ir", "4b", 0.5, 0, 0.25], ["P", "8j", 0.2249, 0.1128, 0]], "relaxed_in": "r²SCAN", "starting_structure": "a calculated one from the Alexandria database"}, "values": {"magnetic_order": "antiferromagnetic", "kind_of_order_is_decided_in_this_method": true, "net_moment_μB_per_formula_unit": 0.0, "site_moments_μB": {"Fe": [1.54, -1.54]}, "with_spin_orbit": {"sizes_of_spin_moments_μB": {"Fe": 1.52}}, "without_it_on_the_same_k_points": {"sizes_of_spin_moments_μB": {"Fe": 1.53}}, "list_of_orders": [{"order": "the ground state's order (spins opposed in all of the Fe–Fe pairs at 2.75 Å, half at 5.50 Å and half at 6.47 Å)", "energy_meV_per_magnetic_atom": -22}, {"order": "spins opposed in all of the Fe–Fe pairs at 2.75 Å, none at 5.50 Å and all at 6.47 Å (0.9 μB on Fe)", "energy_meV_per_magnetic_atom": -10.0}, {"order": "spins opposed in all of the Fe–Fe pairs at 2.75 Å, none at 5.50 Å and none at 6.47 Å (0.8 μB on Fe)", "energy_meV_per_magnetic_atom": -7.3}, {"order": "no moments", "energy_meV_per_magnetic_atom": 0}]}, "ground_state": {"method": "r²SCAN", "program": "dft", "energy_above_hull_meV_per_atom": 148}, "notes_on_the_results": {"notes": ["By their coarse meshes of k-points, the list's energies can be several meV off.", "Spins are opposed in all of the Fe–Fe pairs at 2.77 Å.", "This is the lowest state found from 14 collinear starts. The list's distances and energies, per Fe, are from rougher runs with fewer k-points, on the structure relaxed from parallel spins. With the two compared states relaxed and with the full k-points, this state lies 78 meV per Fe below parallel spins."]}}